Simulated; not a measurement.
{"formula": "CoNi7Si8", "space_group": "P-1", "property": "surface energy and work function", "of": {"face": "(0 1 -1)", "termination": "Ni, with Si at 0.20 Å, Ni at 0.39 Å, Si at 0.58 Å, Si at 0.73 Å and Ni at 0.86 Å beneath it as cut"}, "method": {"name": "r²SCAN on a slab", "program": "dft", "known_error": "In our r²SCAN tests, work functions were 0.2 eV too low on average and up to 0.7 (37 faces of 16 crystals), and five elements' mean surface energies within 21% of measurement; compounds' are untested."}, "notes": ["The slab has no spin, so any moment that Ni would take up at the face is left out.", "The surface stress is rough: in our test on one face of a metal, it went from 0.8 to 1.9 N/m with the mesh and the thickness.", "The slab is bare and stoichiometric. A learned potential (PET-OMat) chose its cut and starting positions, from which r²SCAN relaxed it. A reconstruction may have been missed, and no other thickness was tried.", "The remaining notes are on the crystal's structure and ground state.", "r²SCAN puts the magnetic metals Cr, Fe and Co too low in energy beside many of their compounds, so one that has been made can seem unstable, most of all where that element is among its competing phases."], "values": {"surface_energy_J_per_m2": 2.11, "work_function_eV": 4.82, "tensile_surface_stress_averaged_over_directions_N_per_m": 1.9, "outer_atoms_move_out_from_slab_middle_A": {"Ni": -0.12}}, "structure": {"cell": {"a": 7.584, "b": 7.594, "c": 8.358, "alpha": 114.41, "beta": 114.36, "gamma": 95.2}, "sites": [["Co", "2i", 0.0947, 0.2865, 0.374], ["Ni", "2i", 0.0367, 0.3459, 0.8735], ["Ni", "2i", 0.1533, 0.9639, 0.1242], ["Ni", "2i", 0.2126, 0.9029, 0.6225], ["Ni", "2i", 0.2856, 0.5969, 0.3752], ["Ni", "2i", 0.3476, 0.5366, 0.8774], ["Ni", "2i", 0.4047, 0.2145, 0.6269], ["Ni", "2i", 0.4658, 0.1552, 0.1263], ["Si", "2i", 0.0152, 0.4361, 0.6228], ["Si", "2i", 0.0686, 0.9912, 0.3747], ["Si", "2i", 0.1823, 0.265, 0.1284], ["Si", "2i", 0.2335, 0.8173, 0.873], ["Si", "2i", 0.262, 0.6828, 0.1252], ["Si", "2i", 0.3176, 0.2359, 0.8755], ["Si", "2i", 0.4259, 0.51, 0.6218], ["Si", "2i", 0.4865, 0.0684, 0.3751]], "relaxed_in": "r²SCAN", "starting_structure": "an ordered model of a disordered alloy, made by putting other elements into a structure from the Materials Project or the Crystallography Open Database and relaxing it with the learned potential PET-OMat", "slab": {"atoms": 64, "thickness_A": 13.1, "surface_cell": {"a": 7.58, "b": 8.36, "gamma": 114.4}}}, "ground_state": {"method": "r²SCAN", "program": "dft", "energy_above_hull_meV_per_atom": 2, "magnetic_order": "none"}, "notes_on_the_results": {"notes": ["The cut breaks 27.7 Ni–Si (2.27 to 2.41 Å), 13.9 Ni–Ni (2.63 to 2.72 Å) and 3.5 Si–Si (2.64 to 2.66 Å) bonds per nm², for the two new faces together.", "Another cut of this face gives 2.05 J/m², as the mean of its two sides."]}, "run_times": {"this_property": ["The learned potential PET-OMat, first guess at the structure, which DFT may not use (32 atoms): 16 s on 4 vCPUs (Intel Xeon).", "The learned potential PET-OMat, screening and relaxations of candidate slabs, 4 runs (at most 112 atoms): from 44 s (1 face) to 3.5 min (14 faces) on 16 vCPUs, summing to 6.5 min.", "r²SCAN relaxation in a fixed cell, 6 runs (64 atoms, 25 k-points, cell with vacuum): from 76 s (5 steps) to 2.8 min (6 steps) on 16 vCPUs (AMD EPYC), summing to 10 min.", "r²SCAN single point, 9 runs: from 91 s (32 atoms, 560 k-points) to 3.5 min (64 atoms, 56 k-points, cell with vacuum) on 16 vCPUs (AMD EPYC), summing to 20 min.", "Together these used 9.9 vCPU-hours.", "These runs were for 6 cuts of its faces together."]}}